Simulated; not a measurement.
{"formula": "ErHP4O12", "space_group": "P2_1/c", "property": "Bader charges", "method": {"name": "r²SCAN, with Bader's analysis of the density", "program": "our DFT code", "known_error": "In our tests on ten compounds of lanthanides with 4f in the core, our DFT code's charge on the lanthanide was 0.03 to 0.08 e higher than VASP's, and no other element's differed by more."}, "notes": ["Sites are numbered by element in the order of the structure's list, and are given only where an element's atoms differ by 0.05 e or more.", "A Bader charge is not an oxidation state: in a salt it's usually smaller, and in an alloy it also counts how the atoms share the space.", "Our own script averages the atoms' charges, and gives any maximum of the density on a bond between two like atoms of a non-metal or metalloid to those atoms.", "The remaining notes are on the crystal's structure and ground state.", "Er is calculated as trivalent, with its 4f electrons held in the core, so their moment and levels are left out. Its PAW file is pslibrary's, regenerated with an added f projector that was set by agreement with VASP.", "The gap in r²SCAN is usually too narrow, but the 4f levels that are left out, above all Pr's and Tb's, can really lie inside a wide gap, and make the real one narrower still."], "values": {"mean_charges_e": {"Er": 2.37, "H": 0.67, "P": 3.89, "O": -1.55}, "charges_of_unlike_sites_e": {"O1": -1.6, "O2": -1.6, "O3": -1.54, "O4": -1.54, "O5": -1.53, "O6": -1.54, "O7": -1.53, "O8": -1.54, "O9": -1.53, "O10": -1.45, "O11": -1.6, "O12": -1.59}, "mean_basin_volumes_Å3": {"Er": 12.7, "H": 1.4, "P": 2.9, "O": 16.7}}, "structure": {"cell": {"a": 13.615, "b": 7.111, "c": 9.575, "beta": 101.13}, "sites": [["Er", "4e", 0.2304, 0.0558, 0.0603], ["H", "4e", 0.2896, 0.6375, 0.9432], ["P", "4e", 0.0954, 0.1052, 0.7133], ["P", "4e", 0.1127, 0.7146, 0.794], ["P", "4e", 0.3981, 0.1528, 0.8103], ["P", "4e", 0.4009, 0.6782, 0.1248], ["O", "4e", 0.0141, 0.6786, 0.856], ["O", "4e", 0.0829, 0.6166, 0.1855], ["O", "4e", 0.1163, 0.1405, 0.8696], ["O", "4e", 0.1357, 0.5505, 0.7093], ["O", "4e", 0.1648, 0.1753, 0.6237], ["O", "4e", 0.1914, 0.7254, 0.4183], ["O", "4e", 0.3336, 0.6838, 0.6729], ["O", "4e", 0.336, 0.0806, 0.9093], ["O", "4e", 0.3584, 0.208, 0.1992], ["O", "4e", 0.3545, 0.5745, 0.9863], ["O", "4e", 0.4433, 0.5245, 0.2381], ["O", "4e", 0.4998, 0.2305, 0.9066]], "relaxed_in": "r²SCAN", "starting_structure": "a calculated one from the Materials Project"}, "ground_state": {"method": "r²SCAN", "program": "our DFT code", "energy_above_hull_meV_per_atom": 0, "magnetic_order_without_4f_moments": "none"}, "run_times": {"this_property": ["Our DFT code, r²SCAN single point with Bader charges (72 atoms, 50 k-points): 2.2 min on 16 vCPUs (Intel Xeon)."]}}